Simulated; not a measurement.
{"formula": "Cu3OF5", "space_group": "P1", "property": "plasma frequency and Fermi velocity", "method": {"name": "r²SCAN", "program": "The DFT code and BoltzTraP2 26.3.1", "known_error": "In our tests on 28 metals, its plasma frequencies missed the measured ones by 13% in the median and were mostly too high, most of all in the magnets Fe and FeSn, at 1.7 and 2.6 times the measured."}, "notes": ["BoltzTraP2 interpolated the bands from 1442 irreducible k-points. The sums over the Fermi surface are at 300 K, without spin–orbit coupling. The plasma frequency is Drude's, unscreened. All electrons are taken to have one mean free path λ, which isn't calculated. Correlations that make electrons heavier are left out.", "These are the figures of the magnetic order that is given, and can change much with that order.", "The remaining notes are on the crystal's structure and ground state.", "Without a U, r²SCAN can turn an insulating oxide or halide with moments into a metal.", "r²SCAN can give a metal moments that are too large, or that the real one lacks, and can choose the wrong order."], "caution": "Some of these results are doubtful; see the notes after them.", "values": {"plasma_frequency_eV": 0.31, "rms_fermi_velocity_1e5_m_per_s": 0.82, "resistivity_times_mean_free_path_1e-16_ohm_m2": 466, "lowest_plasma_frequency_eV": 0.17, "highest_plasma_frequency_eV": 0.48, "resistivity_times_mean_free_path_along_best_axis_1e-16_ohm_m2": 214, "resistivity_times_mean_free_path_along_worst_axis_1e-16_ohm_m2": null, "spin_polarisation_of_current_percent": -84}, "structure": {"cell": {"a": 4.638, "b": 5.661, "c": 7.523, "alpha": 88.17, "beta": 91.19, "gamma": 93.14}, "sites": [["Cu", "1a", 0, 0, 0], ["Cu", "1a", -0.0026, 0.341, 0.6527], ["Cu", "1a", 0.5118, 0.8381, 0.6533], ["Cu", "1a", 0.5167, 0.5211, 0.9961], ["Cu", "1a", 0.512, 0.2092, 0.335], ["Cu", "1a", 0.9742, 0.6758, 0.3185], ["O", "1a", 0.8016, 0.7348, 0.0957], ["O", "1a", 0.82, 0.3889, 0.4303], ["F", "1a", 0.2008, 0.6826, 0.5414], ["F", "1a", 0.1936, 0.2904, 0.8924], ["F", "1a", 0.205, -0.0017, 0.2274], ["F", "1a", 0.3267, 0.778, 0.879], ["F", "1a", 0.3064, 0.1809, 0.5566], ["F", "1a", 0.2943, 0.5025, 0.216], ["F", "1a", 0.7037, 0.886, 0.4291], ["F", "1a", 0.711, 0.5002, 0.7717], ["F", "1a", 0.6806, 0.2452, 0.0988], ["F", "1a", 0.8167, 0.0051, 0.7688]], "relaxed_in": "r²SCAN", "starting_structure": "a calculated one from the Materials Project"}, "ground_state": {"method": "r²SCAN", "program": "dft", "energy_above_hull_meV_per_atom": 74, "magnetic_order": "ferrimagnetic"}, "notes_on_the_results": {"notes": ["The plasma frequency is 0.48 eV at 4° from [1−10], 0.18 at 21° from [110] and 0.17 at 14° from c, with a root mean square of 0.31.", "The resistivity times λ is 214 × 10⁻¹⁶ Ω m² at 5° from [1−10], 1100 at 25° from [110] and 1200 at 19° from c, with a harmonic mean of 466. A product of over 999 isn't given as a value, since it is only rough, and the k-mesh's noise can make it far too low.", "The mean plasma frequency is 0.09 eV for the majority spin and 0.30 eV for the minority spin, which add in squares. In these sums the two spins have 0.01 and 0.05 states per eV and atom, with root-mean-square velocities of 0.47 and 0.91 × 10⁵ m/s. With one relaxation time, the current's spin polarisation is 84%, in favour of the minority spin.", "A plasma frequency under 0.2 eV may be mostly the k-mesh's noise.", "In this method it has few carriers, whose number rests on a slight overlap of the bands, so these figures are only rough."]}, "run_times": {"this_property": ["r²SCAN single point with band energies, 9 runs (18 atoms, 480 k-points, spin-polarised): from 1.9 min (bands at 361 k-points) to 3.2 min (bands at 360 k-points) on 16 vCPUs (AMD EPYC), summing to 22 min.", "BoltzTraP2, band interpolation and Boltzmann transport, 3 runs (18 atoms): from 5 s (8 bands, 182 irreducible k-points) to 11 s (9 bands, 1,442 irreducible k-points) on 4 vCPUs (AMD EPYC), summing to 21 s.", "Together these used 6.0 vCPU-hours."]}}